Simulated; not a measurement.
{"formula": "PbMnPuO5", "space_group": "C2/c", "property": "relaxed structure and formation energy", "method": {"name": "r²SCAN+U (U = 1.7 eV on Mn)", "program": "dft", "known_error": "On oxides and halides with a U in our tests, it missed measured formation enthalpies by 0.03 eV per atom and volumes by 1% on average."}, "notes": ["A learned potential took the relaxation's first steps, and DFT finished it. No distortion of lower symmetry was looked for, except any that an order of spins or orbitals brings, so the crystal may be unstable against one.", "The values with spin–orbit coupling rest on a further run, with no atom moved and the spins started along c. All the others leave it out. With Pa to Cm we haven't tested the coupling's effect on the formation energy against measurement, and it can differ much between functionals and between programs.", "The hull is built from a list of measured and predicted phases of these elements, in the same method. Most of those were relaxed by a learned potential and then loosely by DFT, which in a few left the potential's cell as it was.", "The energies of the metals with a U, and of O₂, F₂ and Cl₂, each have a shift that is fitted to measured formation enthalpies.", "The density takes Pu's mass number as 244.", "A label such as O1 counts that element's sites, in the structure's order.", "Our list of phases has no other structure of this formula, so none was compared.", "A partly filled 5f shell has several states in r²SCAN, and a calculation can end in one that is up to 0.1 eV per atom above the lowest, with another gap and another ranking of the magnetic orders.", "The moments on plutonium are the spins alone, without the orbital moment, which opposes the spin and is usually as large or larger. The real moments on plutonium, and their order, may be quite different, or they may vanish.", "Plutonium has no stable isotope, so this crystal is radioactive.", "With spin–orbit coupling a gap in r²SCAN+U is usually too narrow, so it needn't be nearer the real one than the gap without.", "r²SCAN+U can choose the wrong magnetic order, or give one to a crystal that really has none."], "values": {"formation_energy_eV_per_atom": -2.234, "energy_above_hull_meV_per_atom": 208, "band_gap_eV": 0.67, "gap_is_direct": false, "least_direct_gap_eV": 0.7, "density_g_per_cm3": 7.61, "volume_Å3_per_atom": 16.0, "magnetic_order": "ferromagnetic", "kind_of_order_is_decided_in_this_method": true, "net_moment_μB_per_formula_unit": 7.0, "formation_energy_with_spin_orbit_eV_per_atom": -2.245, "band_gap_with_spin_orbit_eV": 0.5, "dimensions_of_bonding": 3, "is_polar": false, "nearest_neighbours_Å": {"Pu–O": 1.96, "Mn–O": 1.99, "Pb–O": 2.32}, "neighbours": {"Pb": "7 O at 2.32 to 2.83 Å", "Mn": "4 O at 1.99 Å [MnO₄ tetrahedron, angles 97 to 118°]", "Pu": "6 O (2 at 1.96, 2 at 2.14 and 2 at 2.15 Å) [PuO₆ octahedron, angles 84 to 96°]", "O1": "2 Pu at 2.15 Å and 1 Pb at 2.32 Å", "O2": "1 Pu at 1.96 Å, 1 Mn at 1.99 Å and 1 Pb at 2.83 Å", "O3": "1 Mn at 1.99 Å, 1 Pu at 2.14 Å and 2 Pb at 2.56 and 2.79 Å"}, "shortest_distances_of_other_pairs_Å": {"Mn–Pu": 3.61, "Pb–Pu": 3.64, "Pb–Mn": 3.72}, "lowest_mixture_of_other_formulas": [{"formula": "PbMnO3", "space_group": "R-3", "share_of_atoms": 0.625, "formation_energy_eV_per_atom": -1.699, "structure_is_from": "Alexandria"}, {"formula": "PuO2", "space_group": "Fm-3m", "share_of_atoms": 0.375, "formation_energy_eV_per_atom": -3.679, "structure_is_from": "the Materials Project"}], "energy_above_that_mixture_meV_per_atom": 208, "lower_form_from_the_search_of_magnetic_orders": {"space_group": "Cc", "cell": {"a": 7.177, "b": 9.797, "c": 8.1, "beta": 115.33}, "sites": [["Pb", "4a", 0, 0.1876, 0], ["Mn", "4a", 0.0255, 0.189, 0.5513], ["Pu", "4a", 0.0224, 0.4996, 0.3023], ["O", "4a", 0.021, 0.4237, 0.0515], ["O", "4a", 0.1399, 0.306, 0.4181], ["O", "4a", 0.237, 0.0596, 0.7179], ["O", "4a", 0.3099, 0.441, 0.8874], ["O", "4a", 0.4244, 0.2056, 0.2082]]}}, "structure": {"cell": {"a": 7.265, "b": 9.734, "c": 8.082, "beta": 116.41}, "sites": [["Pb", "4e", 0, 0.0607, 0.25], ["Mn", "4e", 0, 0.4427, 0.25], ["Pu", "4c", 0.25, 0.25, 0], ["O", "4e", 0, 0.8225, 0.25], ["O", "8f", 0.0529, 0.3073, 0.0909], ["O", "8f", 0.2445, 0.0474, 0.0997]], "relaxed_in": "r²SCAN+U (U = 1.7 eV on Mn)", "before_relaxation": {"source": "a calculated one from the Alexandria database", "space_group": "C2/c", "cell": {"a": 7.376, "b": 9.876, "c": 8.114, "beta": 116.44}, "sites": [["Pb", "4e", 0, 0.059, 0.25], ["Mn", "4e", 0, 0.4426, 0.25], ["Pu", "4c", 0.25, 0.25, 0], ["O", "4e", 0, 0.8176, 0.25], ["O", "8f", 0.0558, 0.3051, 0.0931], ["O", "8f", 0.2441, 0.0484, 0.0959]]}}, "notes_on_the_results": {"notes": ["Through its 7 O, Pb shares edges with 2 Pb, 1 Mn and 4 Pu, and corners with 4 Mn. Through its 4 O, Mn shares an edge with 1 Pb, and corners with 4 Pb and 4 Pu. Through its 6 O, Pu shares edges with 4 Pb, and corners with 4 Mn and 2 Pu (Pu–O–Pu 142°).", "The search of magnetic orders also led to another form, with space group Cc and 16.08 Å³ per atom, which is 5 meV per atom lower, and which the energy above the hull doesn't count. That form is ferromagnetic, with moments of up to 3.85 μB within atomic spheres.", "Neighbours in that form: Pb has 5 O (3 at 2.34 to 2.42 and 2 at 2.73 to 2.79 Å) [1 more O at 3.05 Å]. Mn has 4 O (1 at 1.98, 2 at 2.00 and 1 at 2.01 Å) [MnO₄ tetrahedron, angles 101 to 113°]. Pu has 6 O at 1.95 to 2.17 Å [PuO₆ octahedron, uneven bonds, angles 83 to 97°]. O1 has 2 Pu at 2.16 Å and 1 Pb at 2.34 Å. O2 has 1 Mn at 1.98 Å, 1 Pu at 2.12 Å and 1 Pb at 2.38 Å. O3 has 1 Pu at 1.95 Å and 1 Mn at 2.00 Å. O4 has 1 Pu at 1.96 Å, 1 Mn at 2.01 Å and 1 Pb at 2.73 Å. O5 has 1 Mn at 2.00 Å, 1 Pu at 2.17 Å and 2 Pb at 2.42 and 2.79 Å. The shortest Pb–Pu distance is 3.49 Å, Mn–Pu 3.65 Å and Pb–Mn 3.71 Å.", "The other values and the later notes are of the crystal, and not of that form.", "The formation energy is relative to fcc Pb, Mn's fitted energy, distorted δ-Pu (not its usual form, antiferromagnetic in r²SCAN, unlike the real metal) and O₂'s fitted energy.", "Occupations of the d shells' natural orbitals, out of 1 for each spin, with U = 1.7 eV on Mn: Mn, majority 0.99 × 2, 0.97, 0.95, 0.94 and minority 0.09 × 3, 0.05, 0.04.", "The band gap is indirect, from a point near k = (0.24, 0, 0.03) to Γ. At their nearest, the two edges' k-points lie 0.24 Å⁻¹ apart. Both edges of the gap belong to the majority spin. The least direct gap within one spin lies at Γ. r²SCAN puts the filled 5f levels of plutonium too high and the empty ones too low, so the real gap may be much wider than r²SCAN's, as it was by 1.5 to 2 eV in our tests of three dioxides. Here k is in the reciprocal axes of the conventional cell.", "Spin–orbit coupling changes the gap by at most a third, and on average narrows the direct gaps by under a third of the least one, so the bands are taken not to be inverted by it."]}, "run_times": {"relaxation_and_ground_state": ["The learned potential PET-OMat, first guess at the structure, which DFT may not use (16 atoms): 9 s on 4 vCPUs (AMD EPYC).", "r²SCAN+U single point, 4 runs (16 atoms, spin-polarised): from 47 s (48 k-points, light settings) to 95 s (45 k-points) on 4 vCPUs (Intel Xeon), summing to 4.2 min.", "r²SCAN+U single point, 26 runs (spin-polarised): from 34 s (32 atoms, 24 k-points, light settings) to 11 min (64 atoms, 48 k-points) on 16 vCPUs, summing to 71 min.", "r²SCAN+U relaxation, 6 runs (spin-polarised): from 3.7 min (16 atoms, 84 k-points, 13 steps) to 66 min (32 atoms, 40 k-points, 27 steps) on 16 vCPUs (Intel Xeon), summing to 2.7 h.", "r²SCAN+U single point with band energies, 4 runs (16 atoms, spin-polarised): from 27 s (48 k-points, bands at 16 k-points) to 1.9 min (192 k-points, bands at 178 k-points) on 16 vCPUs, summing to 4.3 min.", "r²SCAN+U+SOC single point with band energies, 2 runs (16 atoms, 48 k-points): 4.8 min (bands at 16 k-points) and 9.5 min (with a search for the band edges over many further k-points) on 16 vCPUs (Intel Xeon).", "Together these used 67 vCPU-hours."]}}